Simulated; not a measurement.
{"formula": "DyPt2Si", "space_group": "Pnma", "property": "Bader charges", "method": {"name": "r²SCAN, with Bader's analysis of the density", "program": "our DFT code", "known_error": "In our tests on ten compounds of lanthanides with 4f in the core, our DFT code's charge on the lanthanide was 0.03 to 0.08 e higher than VASP's, and no other element's differed by more."}, "notes": ["A Bader charge is not an oxidation state: in a salt it's usually smaller, and in an alloy it also counts how the atoms share the space.", "Our own script averages the atoms' charges, and gives any maximum of the density on a bond between two like atoms of a non-metal or metalloid to those atoms.", "Electrons between the atoms, as in an electride, count as an atom's unless the density has a maximum there.", "The values leave out spin–orbit coupling.", "The remaining notes are on the crystal's structure and ground state.", "Dy is calculated as trivalent, with its 4f electrons held in the core, so their moment and levels are left out. Its PAW file is pslibrary's, regenerated with an added f projector that was set by agreement with VASP.", "The ground state's values with spin–orbit coupling are our DFT code's without it, plus the changes that VASP finds in r²SCAN, since our DFT code can't add it with our PAW files that hold 4f electrons in the core."], "structure": {"cell": {"a": 7.288, "b": 6.917, "c": 5.509}, "sites": [["Dy", "4c", 0.0264, 0.25, 0.1378], ["Pt", "8d", 0.1808, 0.0509, 0.5908], ["Si", "4c", 0.3786, 0.25, 0.8627]], "relaxed_in": "r²SCAN", "starting_structure": "a calculated one from the Materials Project"}, "values": {"mean_charges_e": {"Dy": 1.72, "Pt": -1.2, "Si": 0.67}, "mean_basin_volumes_Å3": {"Dy": 14.9, "Pt": 21.5, "Si": 11.6}}, "ground_state": {"method": "r²SCAN", "program": "our DFT code", "energy_above_hull_meV_per_atom": 0, "magnetic_order_without_4f_moments": "none"}, "run_times": {"this_property": ["Our DFT code, r²SCAN single point with Bader charges (16 atoms, 336 k-points): 29 s on 16 vCPUs (AMD EPYC)."]}}